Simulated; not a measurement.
{"formula": "Pt8ZnB2", "space_group": "C2/m", "property": "optical response and colour of a metal", "method": {"name": "r²SCAN", "program": "dft", "known_error": "In our tests on 21 metals, its reflectance near 633 nm missed the measured one by 4 percentage points in the median, but by 19 to 28 in copper, TiN and AuAl₂, and in an earlier test by 38 in VN."}, "notes": ["The spectrum is that of independent particles, without local fields or spin–orbit coupling. The free electrons' damping isn't calculated, but taken as 0.1 eV. The transitions between bands are smeared by 0.1 eV, and their lifetimes, which would smooth peaks and dips, are left out.", "A reflectance is a flat surface's at normal incidence, and the colour is that of its mirror reflection in daylight. They and ε are means over polarisations. The film is free-standing and has that mean ε, and the sunlight is AM1.5G. The sphere is far smaller than the wavelength, and a value for a range is a mean over photon energy.", "The lowest plasmon is taken as the first energy at which ε₁ rises through zero with an ε₂ under 2, or under 5 if that zero is sharp. The strongest peak of energy loss can lie far higher. Over 8 eV ε₁ often grazes zero, so the plasmon can be many eV wide, and another zero could have counted. Its energy hasn't been tested against measurement."], "structure": {"cell": {"a": 13.723, "b": 4.173, "c": 5.815, "beta": 113.38}, "sites": [["Pt", "4i", 0.1037, 0, 0.6917], ["Pt", "4i", 0.1992, 0, 0.3515], ["Pt", "4i", 0.3248, 0, 0.9586], ["Pt", "4i", 0.4583, 0, 0.695], ["Zn", "2a", 0, 0, 0], ["B", "4i", 0.3445, 0, 0.328]], "relaxed_in": "r²SCAN", "starting_structure": "a calculated one from the Alexandria database"}, "values": {"unscreened_plasma_energy_of_free_electrons_eV": 4.05, "least_unscreened_plasma_energy_over_polarisations_eV": 3.81, "polarisation_of_plasmon_and_onset": "none, as they are those of the mean ε", "lowest_plasmon_eV": 23.76, "interband_onset_eV": null, "reflectance_percent": {"450 nm": 50, "550 nm": 57, "633 nm": 60, "650 nm": 61}, "permittivity_at_633_nm": {"ε1": -6.3, "ε2": 20}, "interband_ε2": {"0.5 eV": 112, "0.75 eV": 60, "1 eV": 44, "1.25 eV": 32, "1.5 eV": 27, "2 eV": 19, "3 eV": 12, "5 eV": 9.0}, "plasmonic_quality_−ε1/ε2_at_633_nm": 0.32, "colour_CIELAB": {"L*": 80, "a*": 0, "b*": 7, "C*": 7}, "sunlight_absorbed_by_an_opaque_piece_percent": 37, "daylight_through_a_10_nm_film_percent": 25, "width_of_hyperbolic_range_eV": 0.0, "absorption_of_a_small_sphere_in_water_um2_per_um3": {"400 to 700 nm": 18, "700 to 1350 nm": 4.5}, "mean_interband_ε2_from_800_to_2500_nm": 49}, "ground_state": {"method": "r²SCAN", "program": "dft", "energy_above_hull_meV_per_atom": 97, "magnetic_order": "none"}, "notes_on_the_results": {"notes": ["The free electrons' plasma energy is 4.05 eV (4.2 at 17° from c, 4.1 along b and 3.8 at 40° from a). The mean ε₁ first rises through zero at 3.63 eV, but with an ε₂ of 9.8 that is too damped to count as a plasmon. The lowest zero that is sharp, or has little loss, is the plasmon at 23.76 eV.", "The mean ε₂ of the transitions between bands is already over 1 at 0.3 eV, the lowest energy that is looked at, so no onset is given. A clear window, in which it stays under 1 just above the plasmon, is looked for only where the plasmon lies under 5 eV.", "At 633 nm, depending on the polarisation, the reflectance runs from 59 to 62%, a contrast of 3 points.", "The absorption of a small sphere of it in water has no strong, clear peak between 0.5 and 5 eV, but rises to 51 μm² per μm³ by 5 eV. The sphere's plasmon needs ε₁ near −3.5 and a small ε₂.", "From 4.83 eV to 7.96 eV, ε₁ is negative for one polarisation and positive for another, and that is the widest of several such stretches. But to count as hyperbolic it has to be larger in size than ε₂ in both, and no such range is 0.05 eV wide. Within that stretch it comes nearest at 5.64 eV, where ε is −1.0 + 8.1i at 53° from a and 1.2 + 6.9i at 29° from c."]}, "run_times": {"this_property": ["r²SCAN single point with independent-particle optics (11 atoms, 384 k-points, 171 bands, k·p interpolation between the k-points): 42 s on 16 vCPUs (AMD EPYC)."]}}